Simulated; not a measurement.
{"step": "Si–Ge + HF → Si–F + H–Ge", "site": "one of the stack's own Si–Ge bonds", "place": "0.2 Å into the amorphous SiO₂ from interface 2, Ge(001) under SiO₂", "stack": "SiO₂ on Ge(001)", "series": ["the reactions of one bond (at Ge8–Si100, one of the stack's own Si–Ge bonds) in a stack of SiO₂ on Ge(001), by the reagent"], "model": "The clean cell has 201 atoms and is 11.4 × 11.4 Å in the plane. It repeats 17 Å of Ge and 12 Å of amorphous SiO₂, with no vacuum. In the plane the Ge has r²SCAN's lattice constant (a = 5.677 Å). The film is one small, fully bonded network of about 2.2 g/cm³, which stands in for the glass. The channel's atoms with one, two and three bonds to O number 2, 5 and 0 at interface 1, and 2, 6 and 0 at interface 2. The cell is one of 48 networks that were annealed by switching bonds under a model of springs, with four H atoms on chosen sorts of site. The learned potential PET-MAD relaxed the lowest, and r²SCAN chose among eight for a low energy, a clean gap, a small field in the channel and a usual density. The cell was aged until 47 anneals and pushes with PET-MAD proposed nothing that r²SCAN put 0.01 eV lower. r²SCAN then relaxed its atoms and its period. A real interface has many local structures, and this is only one.", "method": "Plane-wave PAW DFT in our DFT code, with waves that fade out about a cutoff of 510 eV and end at 561, the one k-point (¼, ¼, ¼) and 0.01 eV of Gaussian smearing. A model of springs sketched routes for this step, with its possible partners and the sides from which they meet. PET-MAD and another learned potential followed those, and proposed 2 routes. The meta-GGA r²SCAN took a single point at each one's top, and relaxed the ends of each, with all atoms free in a fixed lattice. It ran a climbing-image nudged elastic band of five inner images on 1 of them. The screened hybrid HSE06 then relaxed that route's ends and band again. The values in the double range-separated hybrid HISS are single points on HSE06's structures. The values in r²SCAN+rVV10 and the GGA RPBE are single points on r²SCAN's structures. The periodic images of each stage's fitted dipole are removed by this study's own model of layered dielectrics. Every functional's start, top and end were solved with a search for lower electronic states. This is one step at one site of one model, and another mechanism can be lower. The energies have no vibrations, tunnelling or temperature.", "known_errors": "Against 10 measured activation energies of H₂'s reaction with dangling bonds and of the H's loss, with zero-point terms, HSE06 was 0.35 eV off on average (16% of their size). That missed our marks, but beat predicting no change between like cases. The others' mean misses were: HISS 0.36 eV (17%), r²SCAN 0.39 eV (18%). At the Si and Ge of a channel, its barriers counted from H₂ in the gas were on average 0.33 eV too low (21%), and its energies to free an H atom 0.48 eV too high (18%). Some of the measured barriers count from H₂ dissolved in the oxide, which could move that first error by 0.1 eV (6%) either way. Those are all in Si, SiGe, SiC or SiO₂, and no other material's, passivant's or step's energy was checked. In 162 cases drawn at random, a wider search from another seed found a top over 0.1 eV lower in r²SCAN for 11, by up to 1.05 eV (65% of its barrier). In 124 cases, VASP's r²SCAN barrier on the same structures differed by 0.01 eV on average (0.9%).", "notes": ["In HSE06 and r²SCAN the program warned that an end may lie above its minimum, which would make the barrier from it too low.", "In HSE06 the path passes a well of at least 0.41 eV, so it is more than one step, and only one of its tops was climbed.", "In HSE06 the path dips at least 0.10 eV under its start on that side of the top, so the barrier from that dip is higher.", "In r²SCAN the path dips at least 0.11 eV under its start on that side of the top, so the barrier from that dip is higher."], "conventions": "The reaction energy is the end's less the start's. Each is this route's own local minimum, with the reactants or the products side by side, and their lowest form can lie well under it. Atoms keep their numbers in the clean stack, but for added ones and the site's own H, which follow those, and z runs across the layers. Each near atom is given in one periodic image, so a bond may cross the cell's edge. An IAO charge is an atom's charge in our DFT code's intrinsic atomic orbitals.", "bonds_in_HSE06": {"broken": ["Ge8–Si100", "F202–H203"], "formed": ["Ge8–H203", "Si100–F202"]}, "barrier_eV": {"HSE06": 1.51, "HISS": 1.63, "r²SCAN": 1.31, "r²SCAN+rVV10": 1.31, "RPBE": 1.34}, "reverse_barrier_eV": {"HSE06": 1.8, "HISS": 2.01, "r²SCAN": 1.76, "r²SCAN+rVV10": 1.76, "RPBE": 1.47}, "reaction_energy_eV": {"HSE06": -0.3, "HISS": -0.38, "r²SCAN": -0.45, "r²SCAN+rVV10": -0.45, "RPBE": -0.14}, "eV over the neutral site alone and HF in the gas": {"start": {"HSE06": -0.06, "HISS": -0.11, "r²SCAN": -0.23, "r²SCAN+rVV10": -0.38, "RPBE": 0.24}, "top": {"HSE06": 1.45, "HISS": 1.52, "r²SCAN": 1.08, "r²SCAN+rVV10": 0.93, "RPBE": 1.58}, "end": {"HSE06": -0.35, "HISS": -0.49, "r²SCAN": -0.68, "r²SCAN+rVV10": -0.83, "RPBE": 0.11}}, "agreement_of_the_functionals": {"spread_of_the_barrier": "0.32 eV, or 21% of HSE06's barrier", "all_give_the_reaction_energy_one_sign": true}, "paths": {"HSE06": {"distance_along_it_angstrom": [0.0, 0.15, 2.54, 4.86, 7.92, 10.21, 12.15], "uncorrected_energy_eV": [0.0, 0.0, 0.3, -0.1, -0.02, 1.51, -0.29], "lengths_angstrom": {"Ge8–Si100": [2.38, 2.38, 2.41, 2.75, 3.01, 3.05, 3.38], "Ge8–H203": [4.21, 4.13, 2.38, 2.83, 3.01, 1.57, 1.51], "Si100–F202": [3.51, 3.43, 2.25, 1.61, 1.59, 1.59, 1.6], "F202–H203": [0.94, 0.94, 0.98, 1.85, 2.58, 2.27, 2.36]}}, "r²SCAN": {"distance_along_it_angstrom": [0.0, 1.7, 4.12, 5.19, 7.1, 9.34, 11.28], "uncorrected_energy_eV": [0.0, 0.08, -0.11, 0.01, -0.07, 1.31, -0.45], "lengths_angstrom": {"Ge8–Si100": [2.38, 2.4, 2.71, 2.9, 3.02, 3.09, 3.39], "Ge8–H203": [4.12, 2.66, 2.74, 2.86, 3.0, 1.57, 1.51], "Si100–F202": [3.33, 2.9, 1.62, 1.61, 1.59, 1.59, 1.6], "F202–H203": [0.94, 0.95, 1.77, 1.87, 2.62, 2.27, 2.38]}}}, "hydrogen's_vibrations_in_r²SCAN": {"moving_atoms_with_all_others_held": ["H203"], "harmonic_modes_per_cm": {"start": [598, 734, 3492], "top": ["1166i", 699, 1858], "end": [688, 824, 2214]}, "zero_point_energy_to_add_eV": {"barrier": {"H": -0.141, "D": -0.099}, "reverse_barrier": {"H": -0.072, "D": -0.051}, "reaction_energy": {"H": -0.068, "D": -0.048}}}, "rates": {"about": "Estimates as (kT/h) exp(−barrier/kT), with any zero-point term above, and with no entropy or tunnelling. They are for atoms that already lie as at that end, so the supply of a reactant isn't in them. A barrier under 0.15 eV has none, nor has a path with no top between its ends, or an end that is held or that lies over a dip. The isotope ratio is from the harmonic partition functions of the modes above. An error of 0.1 eV is a factor of 18 at 125 °C, and of 6 at 400 °C.", "reverse at 125 °C": {"log10_per_second": {"HSE06": -9.0, "HISS": -11.6, "r²SCAN": -8.4, "r²SCAN+rVV10": -8.4, "RPBE": -4.8}, "spread_in_decades": 6.8, "rate_over_that_with_D_for_every_moving_H": 2.0}, "reverse at 400 °C": {"log10_per_second": {"HSE06": 0.2, "HISS": -1.4, "r²SCAN": 0.5, "r²SCAN+rVV10": 0.5, "RPBE": 2.7}, "spread_in_decades": 4.1, "rate_over_that_with_D_for_every_moving_H": 1.7}}, "electrons_in_HSE06": {"gap of Ge, eV": 0.67, "start": {"iao_charges": {"F202": -0.52, "H203": 0.46, "Ge8": 0.44, "Si100": 1.19}}, "top": {"iao_charges": {"F202": -0.54, "H203": 0.17, "Ge8": 0.37, "Si100": 1.6}}, "end": {"iao_charges": {"F202": -0.54, "H203": -0.07, "Ge8": 0.63, "Si100": 1.6}}}, "ends_in_HSE06": {"start": [{"atom": "F202", "bonds_angstrom": {"H203": 0.937}}, {"atom": "H203", "bonds_angstrom": {"F202": 0.937}}, {"atom": "Ge8", "bonds_angstrom": {"O145": 1.791, "Si100": 2.382, "Ge14": 2.442, "Ge11": 2.536}, "bond_angles_degrees": [100.9, 103.2, 110.0, 112.4, 112.8, 116.5]}, {"atom": "Si100", "bonds_angstrom": {"H101": 1.477, "O150": 1.607, "O140": 1.627, "Ge8": 2.382}, "bond_angles_degrees": [91.7, 109.8, 110.1, 112.1, 112.4, 119.7]}], "end": [{"atom": "F202", "bonds_angstrom": {"Si100": 1.597}}, {"atom": "H203", "bonds_angstrom": {"Ge8": 1.51}}, {"atom": "Ge8", "bonds_angstrom": {"H203": 1.51, "O145": 1.785, "Ge14": 2.396, "Ge11": 2.506}, "bond_angles_degrees": [95.7, 101.9, 107.6, 109.9, 114.1, 125.7]}, {"atom": "Si100", "bonds_angstrom": {"H101": 1.44, "F202": 1.597, "O150": 1.615, "O140": 1.626}, "bond_angles_degrees": [103.0, 107.9, 109.3, 110.8, 112.3, 113.3]}]}, "near_atoms_in_HSE06_angstrom": {"start": {"H203": [-0.58, 2.23, -2.03], "O145": [1.04, 0.84, 0.54], "Ge8": [-0.02, -0.47, 1.15], "F202": [-0.13, 1.41, -1.98], "Si118": [2.41, 0.66, -0.3], "Si100": [-1.14, -1.64, -0.59], "O150": [-1.75, -2.7, 0.46], "O140": [-2.3, -0.89, -1.45], "O132": [3.07, -0.69, 0.36], "O185": [2.41, 0.37, -1.89], "Ge14": [-1.43, 0.68, 2.78], "O148": [-2.64, 2.69, 0.1], "Ge11": [1.3, -2.02, 2.67], "Ge5": [-3.19, 1.88, 1.58], "H101": [-0.16, -2.26, -1.5], "O198": [-1.88, 0.16, -3.82], "Si106": [3.21, -0.7, -2.8], "Si113": [-2.72, -0.95, -3.02], "O186": [-1.51, 3.62, -2.02], "O142": [0.12, 4.44, -0.17], "O184": [-4.23, 0.63, 0.9], "Si122": [-2.97, 3.26, -1.35], "O188": [2.19, -1.36, -3.85], "Ge7": [-2.93, -3.69, 1.31], "O178": [-3.71, 2.21, -2.32], "Si127": [-0.61, 4.91, -1.52], "O192": [-2.26, -2.39, -3.58], "O133": [0.87, -3.64, -3.68], "O146": [-0.15, 1.84, -5.08], "O165": [-3.86, -4.39, -0.04], "O183": [-1.66, -5.24, -1.2]}, "top, those over 0.1 Å from the start": {"H203": [0.0, 0.0, 0.0], "O145": [0.95, 1.07, 0.34], "Ge8": [-0.15, -0.7, 1.4], "F202": [0.2, -1.84, -1.31], "Si118": [2.35, 0.78, -0.36], "Si100": [-1.32, -2.16, -1.01], "O150": [-1.57, -2.41, 0.6], "O140": [-2.32, -1.01, -1.57], "O132": [2.95, -0.61, 0.33], "O185": [2.37, 0.49, -1.96], "Ge14": [-1.48, 0.66, 2.89], "Ge11": [1.35, -2.1, 2.79], "H101": [-1.54, -3.38, -1.73], "Si106": [3.15, -0.62, -2.84], "Si113": [-2.8, -0.93, -3.12], "O142": [0.25, 4.34, -0.23], "Ge7": [-2.77, -3.6, 1.34], "Si127": [-0.54, 4.75, -1.57], "O192": [-2.42, -2.32, -3.82], "O165": [-3.64, -4.27, -0.07], "O183": [-1.56, -5.4, -1.16]}, "end, those over 0.1 Å from the start": {"H203": [-1.16, -0.62, 0.43], "O145": [0.94, 0.85, 0.47], "Ge8": [-0.05, -0.31, 1.4], "F202": [0.33, -1.69, -1.05], "Si100": [-1.14, -2.31, -1.1], "O150": [-1.5, -2.84, 0.39], "O140": [-2.25, -1.24, -1.61], "Ge14": [-1.42, 0.86, 2.97], "H101": [-1.01, -3.37, -2.06], "Si113": [-2.77, -1.03, -3.14], "O186": [-1.51, 3.52, -2.05], "O142": [0.19, 4.37, -0.21], "Ge7": [-2.8, -3.69, 1.24], "Si127": [-0.59, 4.76, -1.56], "O192": [-2.44, -2.38, -3.95], "O133": [0.92, -3.74, -3.71], "O183": [-1.64, -5.39, -1.19]}}, "run_times": ["r²SCAN relaxation in our DFT code (201 atoms): 65 s on 16 vCPUs (AMD EPYC).", "r²SCAN single point with a search for lower states in our DFT code, 4 runs (201 to 203 atoms): 143 to 365 s each on 16 vCPUs (AMD EPYC, Intel Xeon).", "sketches of the reaction's routes from a model of springs, 2 runs: 4 to 5 s each on 2 vCPUs (AMD EPYC).", "searches for saddles and their ends with a learned potential, and not DFT, 2 runs (203 atoms): 56 to 141 s each on one shared H100.", "r²SCAN single point in our DFT code, 6 runs (203 atoms): 58 to 158 s each on 16 vCPUs (AMD EPYC, Intel Xeon).", "r²SCAN relaxation of a reaction's end in our DFT code, 14 runs (203 atoms): 116 to 554 s each on 16 vCPUs (AMD EPYC, Intel Xeon).", "search of the reaction's routes with the learned potential PET-MAD, 2 runs (203 atoms): 570 to 1,073 s each on 16 vCPUs (AMD EPYC, Intel Xeon).", "r²SCAN elastic band in our DFT code, 4 runs (203 atoms): 1,767 to 3,148 s each on 16 vCPUs (AMD EPYC, Intel Xeon).", "HSE06 relaxation in our DFT code (201 atoms): 404 s on 16 vCPUs (AMD EPYC).", "HSE06 single point with a search for lower states in our DFT code (201 atoms): 45 s on one H200.", "HSE06 relaxation of a reaction's end in our DFT code, 2 runs (203 atoms): 298 to 407 s each on 16 vCPUs (Intel Xeon, Intel Xeon 6975P-C).", "HSE06 elastic band in our DFT code (203 atoms): 10,505 s on 32 vCPUs (Intel Xeon).", "HSE06 single point with a search for lower states in our DFT code, 3 runs (203 atoms): 709 to 805 s each on 32 vCPUs (AMD EPYC).", "HISS single point with a search for lower states in our DFT code, 3 runs (203 atoms): 655 to 791 s each on 32 vCPUs (AMD EPYC).", "HISS single point with a search for lower states in our DFT code (201 atoms): 64 s on one H200.", "RPBE single point with a search for lower states in our DFT code, 4 runs (201 to 203 atoms): 206 to 346 s each on 16 vCPUs (Intel Xeon).", "r²SCAN+rVV10 single point with a search for lower states in our DFT code, 4 runs (201 to 203 atoms): 162 to 431 s each on 16 vCPUs (AMD EPYC, AMD EPYC 9755, Intel Xeon).", "r²SCAN displacements of hydrogen in our DFT code, 3 runs (203 atoms): 328 to 390 s each on 16 vCPUs (Intel Xeon, Intel Xeon 6975P-C)."]}